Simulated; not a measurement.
{"formula": "LaAu11Al", "space_group": "C2/m", "property": "electric field gradients and quadrupole couplings", "method": {"name": "r²SCAN", "program": "dft", "known_error": "These runs use's own PAW data, which differ from the ground state's."}, "notes": ["The gradients are for atoms at rest. Vzz is the tensor's principal value of largest size. A coupling is the size of eQVzz/h, for the isotope's tabulated quadrupole moment Q (Stone, IAEA, INDC(NDS)-0833, 2021). A site's number counts its element's sites in the structure's order.", "Spin–orbit coupling is left out, which can move the gradients at and beside Au. In our tests it moved some heavy elements' by next to nothing, and Bi's in Bi₂Se₃ by over half."], "caution": "Some of these results are doubtful; see the notes after them.", "values": {"sites": {"La": {"Vzz_1e21_V_per_m2": -2.61, "asymmetry": 0.05, "isotope": "139La", "quadrupole_coupling_size_MHz": 13.0, "highest_NQR_line_MHz": 2.79}, "Au1": {"Vzz_1e21_V_per_m2": 9.62, "asymmetry": 0.57, "Vzz_axis": "at 62° to its shortest bond (to Al)", "isotope": "197Au", "quadrupole_coupling_size_MHz": 127, "highest_NQR_line_MHz": 67.0}, "Au2": {"Vzz_1e21_V_per_m2": 20.1, "asymmetry": 0.79, "Vzz_axis": "at 76° to its shortest bond (to Au)", "isotope": "197Au", "quadrupole_coupling_size_MHz": 265, "highest_NQR_line_MHz": 146}, "Au3": {"Vzz_1e21_V_per_m2": -17.2, "asymmetry": 0.2, "Vzz_axis": "at 41° to its shortest bond (to Al)", "isotope": "197Au", "quadrupole_coupling_size_MHz": 227, "highest_NQR_line_MHz": 114}, "Au4": {"Vzz_1e21_V_per_m2": -13.8, "asymmetry": 0.97, "isotope": "197Au", "quadrupole_coupling_size_MHz": 182, "highest_NQR_line_MHz": 105}, "Al": {"Vzz_1e21_V_per_m2": -2.23, "asymmetry": 0.06, "isotope": "27Al", "quadrupole_coupling_size_MHz": 7.9, "highest_NQR_line_MHz": 2.37}}}, "structure": {"cell": {"a": 5.521, "b": 13.15, "c": 7.214, "beta": 109.44}, "sites": [["La", "2a", 0, 0, 0], ["Au", "2c", 0, 0, 0.5], ["Au", "4e", 0.25, 0.25, 0], ["Au", "8j", 0.0836, 0.3942, 0.2216], ["Au", "8j", 0.1664, 0.1717, 0.3495], ["Al", "2d", 0, 0.5, 0.5]], "relaxed_in": "r²SCAN", "starting_structure": "a calculated one from the Alexandria database"}, "ground_state": {"method": "r²SCAN", "program": "dft", "energy_above_hull_meV_per_atom": 15, "magnetic_order": "none"}, "notes_on_the_results": {"notes": ["By Löwdin's projections in the DFT code, Au2's d orbitals hold 9.73 electrons, and dxy + dx²−y² − (dxz + dyz)/2 − dz² is −0.01, with z along the axis of Vzz; Au3's d orbitals hold 9.71 electrons, and dxy + dx²−y² − (dxz + dyz)/2 − dz² is +0.04, with z along the axis of Vzz; Au4's d orbitals hold 9.76 electrons, and dxy + dx²−y² − (dxz + dyz)/2 − dz² is 0.00, with z along the axis of Vzz. These counts move charge from anions to cations, so they compare only between sites with like neighbours, and to about 0.03 electron. A positive imbalance makes Vzz more positive, but uneven p orbitals, which aren't counted, often outweigh it.", "The gradient at Au1, Au2, Au3 and Au4 is less sure than the known error says. Those of linear gold(I) were 11 to 38% too small, and those of square-planar gold(III) up to 1.9 mm/s off, most of all where the measured one is near zero.", "At La and Al, a coarser mesh of k-points may change the gradient by up to a quarter, or by 0.04 × 10²¹ V/m² where it is small.", "Where the asymmetry is near 1, Vzz's sign and axis say little."]}, "run_times": {"this_property": ["r²SCAN single point with electric field gradients (13 atoms, 756 k-points): 37 s on 16 vCPUs (Intel Xeon).", "r²SCAN single point with electric field gradients on a coarser k-mesh as a check (13 atoms, 420 k-points): 55 s on 4 vCPUs (Intel Xeon).", "r²SCAN single point (13 atoms, 420 k-points): 29 s on 16 vCPUs (AMD EPYC).", "Together these used 21 vCPU-minutes."]}}